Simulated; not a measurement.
{"formula": "SbTe", "space_group": "P-3m1", "property": "lattice thermal conductivity", "of": {"temperature_K": 600}, "method": {"name": "the phonons' Boltzmann equation with three-phonon, four-phonon and isotope scattering but none by electrons, and wave-like tunnelling between branches, on forces from r²SCAN+rVV10", "program": "The DFT code, phono3py 4.13 and FourPhonon 1.3, with our own scripts for the force constants", "known_error": "Our test against measurement left out runs that failed such a check."}, "notes": ["The supercells' electrons are smeared by 0.2 eV, which weakens any anomaly that comes from the Fermi surface.", "Wavevectors q are in the reciprocal axes of the conventional cell.", "The values leave out spin–orbit coupling."], "caution": "Some of these results are doubtful; see the notes after them.", "values": {"conductivity_W_per_m_K": null}, "structure": {"cell": {"a": 4.296, "c": 24.32}, "sites": [["Sb", "2c", 0, 0, 0.1301], ["Sb", "2d", "1/3", "2/3", 0.2919], ["Sb", "2d", "1/3", "2/3", 0.5315], ["Te", "2c", 0, 0, 0.3619], ["Te", "2d", "1/3", "2/3", 0.0607], ["Te", "2d", "1/3", "2/3", 0.7888]], "relaxed_in": "r²SCAN+rVV10", "starting_structure": "a calculated one from the Materials Project"}, "ground_state": {"method": "r²SCAN+rVV10", "program": "dft", "energy_above_hull_meV_per_atom": 2, "magnetic_order": "none"}, "notes_on_the_results": {"notes": ["The conductivity isn't settled, since much of the heat would pass by tunnelling between modes, which this method overestimates in a crystal of weakly bound layers, chains or molecules.", "The solution itself came to 0.75 W/(m K), as a mean over directions. That and the figures below may be far off, and count as no values. The force constants were fitted to the forces in 90 randomly displaced supercells, without the long-range forces of Born charges, which need a gap.", "By direction, the solution came to 0.97 W/(m K) in the plane of a and b, and 0.30 along c. The lowest isn't settled, since much of it is tunnelling between modes, which this method overestimates across weakly bound layers or chains.", "In r²SCAN+rVV10 the crystal has no gap, or one of under 0.1 eV. Heat that electrons carry, which is most of a good metal's, is left out, and so is their scattering of phonons. In our test, InAs, InSb and black phosphorus, whose calculated gaps are under 0.1 eV, came within 13% of their measured conductivities. Cu, TiC and θ-TaN came within 15% of the lattice's part in published calculations that have that scattering, but W was 4 times as high. Al was about 2 to 3.5 times as high as published even without it. TiN, HfN, TaC and NbC, which were checked for their high values, were 4 to 9 times as high as published lattice parts.", "The heat capacity is 1.27 MJ/(m³ K). In displacements as large as classical thermal motion's, the cubic forces are 30% of the harmonic ones. The strongest bonds set that figure, which says little of a loosely held atom. Over all the modes, most of which carry little heat, the phonons' widths are on average 7.0% of their frequencies. Four-phonon collisions make 20% of the scattering of those that carry the heat.", "Half of the heat is carried by phonons below 36 cm⁻¹, and nine tenths below 110, in a spectrum that reaches 176. Half is carried by free paths of over 4.5 nm, in modes that hold 3.7% of the heat capacity. Half is carried by phonons that are faster than 1.3 km/s, and half by those that live longer than 3.7 ps. These medians follow whichever modes still carry the heat, so more scattering can raise them.", "By frequency, in steps of 20 cm⁻¹ from zero, the shares of the heat are 24, 30, 22, 10, 3, 4 and 3%, with 4% above 140. By branch, counted from the lowest at each wavevector, the first 6 carry 16, 11, 9, 7, 14 and 6%, and the other 30 together 37%.", "These are the 8 modes with the largest shares of the heat on this mesh of 675 wavevectors, each with its number of equivalent wavevectors, its frequency, speed and lifetime, and their joint share: branch 5 at q = (1/15, 0, 0), ×6, 20 cm⁻¹, 3.2 km/s, 14 ps, 4.9%; branch 5 at q = (0, 1/15, 1/3), ×6, 21 cm⁻¹, 2.6 km/s, 16 ps, 3.0%; branch 1 at q = (1/15, 0, 0), ×6, 10 cm⁻¹, 1.9 km/s, 21 ps, 2.6%; branch 2 at q = (1/15, 0, 0), ×6, 11 cm⁻¹, 1.9 km/s, 18 ps, 2.2%; branch 1 at q = (1/15, 0, 1/3), ×6, 9 cm⁻¹, 1.2 km/s, 36 ps, 1.5%; branch 1 at q = (0, 1/15, 1/3), ×6, 12 cm⁻¹, 1.9 km/s, 13 ps, 1.3%; branch 1 at q = (1/15, 1/15, 1/3), ×12, 16 cm⁻¹, 1.5 km/s, 12 ps, 1.3%; branch 3 at q = (0, 0, 1/3), ×2, 10 cm⁻¹, 2.1 km/s, 30 ps, 1.3%. The modes nearest Γ also stand for the longer waves that the mesh misses, so their shares, and those of the lowest frequencies, depend on the mesh. The four-phonon rates are sampled at random, so the lifetime and share of a mode that is scattered mostly that way can be far off.", "It would be 23% higher without four-phonon scattering, the same with one isotope of each element, and 2% lower by relaxation times, which treat every collision as resisting the flow. Tunnelling between modes gives 27% of it, or 0.20 W/(m K), which is left out of the shares of the heat above. Tunnelling isn't calculated again for any figure in grains, with one isotope or without four-phonon scattering. Our own correction for the longest sound waves, which phono3py's mesh samples poorly, gives 6% of the conductivity. In grains of 100 nm, whose walls scatter every phonon, it is 0.69 W/(m K), or 92% as much.", "At 600 K its phonons are strongly damped. Heat then also shifts their frequencies, which is left out, and can change the value by a third or more.", "A separate calculation of its harmonic spectrum, by frozen waves, found no imaginary mode at its own wavevectors.", "The remaining notes are on the crystal's structure and ground state.", "Learned potentials relaxed some other structures of this formula and put them higher, and DFT didn't calculate them, so one may still be lower.", "The ground state's bands, in r²SCAN+rVV10, touch or overlap only slightly, and that functional can close a real gap."]}, "run_times": {"this_property": ["Drawing of randomly displaced supercells: 1 s on 4 vCPUs (AMD EPYC).", "r²SCAN+rVV10 single point, 94 runs: from 16 s (48 atoms, 9 k-points) to 66 s (60 atoms, 32 k-points) on 16 vCPUs, summing to 56 min.", "phono3py and FourPhonon, phonon Boltzmann transport with three-phonon scattering and randomly sampled four-phonon processes, after a fit of force constants to given forces (12 atoms, 675 three-phonon q-points): 3.8 min on 16 vCPUs (AMD EPYC).", "Together these used 16 vCPU-hours."]}}